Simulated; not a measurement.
{"formula": "Ca2Zn5Ge", "space_group": "Cmcm", "property": "orbital make-up of the electronic states", "method": {"name": "r²SCAN, with Löwdin's projections of the states", "program": "our DFT code", "known_error": "In our tests on 61 crystals, our DFT code and VASP agreed within 0.05 eV on a centre and 1 point on a share nine times in ten, but another choice of orbitals often changes a share by 10 to 60% of itself, and typically moves a centre by 0.1 eV, or by 0.3 for an early metal's d and 0.7 for a metal's p."}, "notes": ["Our DFT code projects the states on free atoms' orbitals, made orthogonal by Löwdin's method, and our own script averages over energy, so counts and shares are approximate.", "A shell's centre is the mean energy of the middle 80% of its filled states, over all its element's atoms, and its marks are the means around their 10% and 90% points. Its count includes its share of the bonds, so a formally empty shell has one too.", "In our tests against measurement (in arXiv:1505.05245 and arXiv:2007.11150), r²SCAN put the d states of Zn and Cd 1.6 to 3.2 eV too high.", "Energies are from the Fermi level, and states are counted down to −17 eV. A shell may have gaps between its marks, so its centre is a mean and needn't be a level. Weight in a distant band can pull a mark far out, and the centre too.", "Densities of states are of both spins, and are converged to about 5%, except beside narrow peaks and in dips. Those at the Fermi level are averaged over about 0.1 eV, so beside a steep edge they take in its tail.", "The empty d shell of Ca is projected on for the shares, and not for the counts.", "The d shell of Ca is wide enough to take in part of the neighbours' states, so its weight at the Fermi level can be too high."], "caution": "Some of these results are doubtful; see the notes after them.", "structure": {"cell": {"a": 4.382, "b": 15.811, "c": 8.874}, "sites": [["Ca", "4a", 0, 0, 0], ["Ca", "4c", 0, 0.1978, 0.25], ["Zn", "4c", 0, 0.3997, 0.25], ["Zn", "8f", 0, 0.1863, 0.6093], ["Zn", "8f", 0, 0.3486, 0.5198], ["Ge", "4c", 0, 0.5575, 0.25]], "relaxed_in": "r²SCAN", "starting_structure": "a calculated one from the Alexandria database"}, "values": {"filled_shells": {"Zn 3d": {"electrons_per_atom": 10.0, "centre_eV": -7.4, "lower_mark_eV": -7.9, "upper_mark_eV": -6.9}, "Ge 4s": {"electrons_per_atom": 1.8, "centre_eV": -8.28, "lower_mark_eV": -9.5, "upper_mark_eV": -3.7}, "Ge 4p": {"electrons_per_atom": 4.1, "centre_eV": -2.08, "lower_mark_eV": -5.0, "upper_mark_eV": -0.5}}, "states_at_the_fermi_level_per_eV_per_atom": 0.52, "mean_states_per_eV_per_atom_in_ranges_from_the_fermi_level": {"−1.5 to 0 eV": 0.43, "−0.3 to 0 eV": 0.54, "0 to 0.3 eV": 0.42, "0 to 1.5 eV": 0.28}, "shares_at_the_fermi_level_percent": {"Ca 3d": 31, "Ge 4p": 17, "Zn 3d": 1, "Ge 4s": 1, "the rest": 50}, "states_at_the_fermi_level_per_eV_per_atom_of_its_element": {"Ca 3d": 0.64, "Zn 3d": 0.011, "Ge 4s": 0.022, "Ge 4p": 0.71}}, "ground_state": {"method": "r²SCAN", "program": "our DFT code", "energy_above_hull_meV_per_atom": 38, "magnetic_order": "none"}, "notes_on_the_results": {"notes": ["Within 1.5 eV of the Fermi level the density of states, per eV and atom and averaged over about 0.1 eV, is highest (0.54) at −0.10 eV. It stays above half of that from −2.48 to +0.42 eV, which reaches beyond those 1.5 eV. Within 1.5 eV of the Fermi level it is lowest (0.22) at +1.25 eV.", "The rest of the states lies in shells that aren't named, such as most elements' outer s, or in no orbital, as between the atoms. At the Fermi level it is so large that the named shells are a poor description. Most metals' empty p shells aren't projected on, so their neighbours' counts and shares take in part of that weight."]}, "run_times": {"this_property": ["Our DFT code, r²SCAN single point with density of states, 2 runs (16 atoms, 324 k-points, 2,048-point k-mesh for the density of states): 65 to 87 s each on 16 vCPUs (AMD EPYC).", "Of these, the runs added for the analysis of the shells (methods run: r²SCAN) used 17 vCPU-minutes.", "Of these, the runs added for the analysis of the Fermi level (methods run: r²SCAN) used 23 vCPU-minutes.", "A calculation may also rest on runs that weren't added for it."]}}